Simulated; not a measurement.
{"formula": "Sr2RuO4", "space_group": "I4/mmm", "property": "dilute substitutional solute", "of": {"solute": "Sb"}, "method": {"name": "r²SCAN supercell, relaxed in a fixed cell and corrected for its strain", "program": "dft", "known_error": "In pure non-magnetic metals, plain r²SCAN missed 22 measured heats of solution by 0.13 eV on average and up to 0.5, 32 changes of volume by 0.6 Å³ and up to 3.8, with transition metals' the worst, and 18 bindings with a vacancy by 0.07 eV and up to 0.2, and all three heats at saturation were 0.3 to 0.7 eV too high; no compound was checked; no magnet was checked in this functional."}, "notes": ["One atom of Sb took the place of one of Ru or Sr or O in a ferromagnetic supercell of 63 atoms that repeats every 10.4 Å, and the atoms were relaxed in the fixed cell. Each of four unlike sites was calculated.", "An element's sites are numbered in the order in which the structure lists them.", "The remaining notes are on the crystal's structure and ground state.", "Without a U, r²SCAN can turn an insulating oxide or halide with moments into a metal.", "r²SCAN can give a metal moments that are too large, or that the real one lacks, and can choose the wrong order."], "caution": "The crystal's structure or ground state is in some doubt; see the notes after the results.", "structure": {"cell": {"a": 3.89, "c": 12.692}, "sites": [["Sr", "4e", 0, 0, 0.3538], ["Ru", "2a", 0, 0, 0], ["O", "4c", 0, 0.5, 0], ["O", "4e", 0, 0, 0.1618]], "relaxed_in": "r²SCAN", "starting_structure": "a measured one from the Crystallography Open Database"}, "values": {"replaces": "Ru", "heat_of_solution_from_its_element_eV": -2.04, "chemical_potential_of_the_replaced_atom_for_that_heat_from_its_element_eV": -0.86, "heat_of_solution_at_saturation_eV": 0.36, "change_of_volume_Å3_per_solute_atom": 5.8}, "ground_state": {"method": "r²SCAN", "program": "dft", "energy_above_hull_meV_per_atom": 0, "magnetic_order": "ferromagnetic", "kind_of_order_is_decided_in_this_method": false}, "notes_on_the_results": {"notes": ["Its heat of solution on Ru is −2.04 eV, counted from rhombohedral Sb (space group R-3m), so dissolving it gives off heat. That is for the growth of the host that favours the solute most, with a chemical potential, counted from the element at 0 K, of −0.86 eV for Ru, in equilibrium with solid Sr₄RuO₆ from Alexandria and solid Sr₄Ru₂O₉ from the Materials Project. The heat would be 0.36 eV on Sr, 5.37 eV on O2 and 6.07 eV on O1, in the growth that favours each. So those differences needn't be site preferences. The Sb prefers the site of Ru to that of Sr by 2.58 eV where the host is grown poorest in Ru, the site of Ru to that of Sr by 2.02 eV where it is poorest in Sr, and the site of Ru to that of Sr by 2.16 eV where it is poorest in O. At saturation the heat on Ru is 0.36 eV, with chemical potentials, counted from the elements at 0 K, of −1.55 eV for Sb and 0.00 eV for Ru, in equilibrium with elemental Ru, solid Sr₃Ru₂O₇ from the Materials Project and solid Sr₆Sb₂O₁₁ (structure by analogy). That heat depends on how stable solid Sr₆Sb₂O₁₁ really is, for which only a predicted structure was used. The higher the heat at saturation, the less dissolves.", "With the Sb on Ru, relaxing moves the nearest atoms: 6 O by 0.03 Å inwards on average. The Sb stays on the site, and as nearest neighbours has 6 O at 1.94 to 1.98 Å. By the cell's stress and the host's bulk modulus, each atom of Sb would swell the crystal by 5.8 Å³, or 42% of a mean atom's volume. For the fixed cell's strain, 0.01 eV has been taken off its energy there. The Sb has next to no moment. It changes the crystal's net moment by −3.00 μB.", "On Sr the Sb would change the volume by +3.2 Å³, has next to no moment, and has 9 O at 2.01 to 3.25 Å. On O2 it would change the volume by +26.3 Å³, has a moment of 0.24 μB along the host's, and has 1 Ru at 2.43 Å and 1 Sr at 2.74 Å.", "With the Sb on O1, a check fails. It changes the moments of atoms over 5.5 Å away by up to 2.3 μB, so the supercell has left the crystal's magnetic state. That bears only on a much dearer site's figure.", "No site between the atoms was calculated. Each cell was relaxed again after the Sb had been pushed 0.3 Å off its place, so that no symmetry could hold it. That lowered the cell's energy by 0.37 eV for the lone Sb on Sr and 3.03 eV for the lone Sb on O1, and the results above are for those forms. A lower form may still have been missed. Zero-point motion and the entropy of vibrations are left out.", "The remaining notes are on the crystal's structure and ground state.", "The magnetic order is undecided, since the lowest states are too close to rank with confidence.", "The Ru ions lie on a symmetry axis and, by a rough count from the net moment, may have their d level partly filled, and no run started from a Jahn–Teller distortion that alternates from ion to ion. So r²SCAN could have missed a gap that needs such a distortion, or an order of the orbitals or charges.", "The ground state leaves out spin–orbit coupling, which is strong on Ru, and can change or remove the moments, and with them the order and any gap."]}, "run_times": {"this_property": ["Choice of a supercell: 3 s on 16 vCPUs (AMD EPYC).", "r²SCAN single point, 9 runs (spin-polarised): from 10 s (7 atoms, 1,728 k-points) to 10 min (63 atoms, 192 k-points) on 16 vCPUs (AMD EPYC), summing to 31 min.", "r²SCAN relaxation in a fixed cell, 14 runs (63 atoms, 3×3×3 k-mesh, spin-polarised): from 36 s (5 steps) to 7.2 min (17 steps) on 16 vCPUs (AMD EPYC), summing to 28 min.", "Together these used 16 vCPU-hours.", "Its runs, timed or not, include those on the perfect crystal, but not any shared ones behind its elements' energies and its competing phases."]}}